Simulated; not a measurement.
{"formula": "Cs4MnAs2Cl12", "space_group": "R-3m", "property": "magnetic ground state among collinear orders", "method": {"name": "r²SCAN+U+rVV10 (U = 1.7 eV on Mn)", "program": "dft", "known_error": "On oxides and halides with a U in our tests, it told rightly whether a magnet has a net moment or is an antiferromagnet in 158 of 184, missed measured ordered moments by 0.3 μB on average, and gave an order to 10 of 11 that really have none. Its competing phases and elements may have used any of our builds. Put on one zero, their energies agreed within 0.13 meV per atom in nine of ten, but about one magnetic run in fifty ended in another state."}, "notes": ["The moments are spins alone, and a site's is that within a sphere whose radius is about 0.4 of its atom's shortest bond.", "In our tests on five chlorides and bromides, the gap in r²SCAN with a U was up to 1.5 eV too narrow.", "The nearest spins form triangles, whose three spins can't all be opposed. So a non-collinear order, which this search leaves out, may be lower."], "caution": "Some of these results are doubtful; see the notes after them.", "values": {"magnetic_order": "antiferromagnetic", "kind_of_order_is_decided_in_this_method": false, "net_moment_μB_per_formula_unit": 0.0, "site_moments_μB": {"Mn": [4.45, -4.45]}, "list_of_orders": [{"order": "the ground state's order (spins opposed in 2/3 of the Mn–Mn pairs at 7.30 Å and 1/3 at 12.60 Å)", "energy_meV_per_magnetic_atom": -0.5}, {"order": "spins opposed in 2/3 of the Mn–Mn pairs at 7.30 Å and 2/3 at 12.60 Å", "energy_meV_per_magnetic_atom": -0.3}, {"order": "spins opposed in none of the Mn–Mn pairs at 7.30 Å and all at 12.60 Å", "energy_meV_per_magnetic_atom": -0.1}, {"order": "parallel spins", "energy_meV_per_magnetic_atom": 0}]}, "structure": {"cell": {"a": 7.303, "c": 35.617}, "sites": [["Cs", "6c", 0, 0, 0.1222], ["Cs", "6c", 0, 0, 0.3728], ["Mn", "3a", 0, 0, 0], ["As", "6c", 0, 0, 0.2445], ["Cl", "18h", 0.1544, 0.8456, 0.2092], ["Cl", "18h", 0.1621, 0.8379, 0.9589]], "relaxed_in": "r²SCAN+U+rVV10 (U = 1.7 eV on Mn)", "starting_structure": "a guess, made by putting other elements into another crystal's structure, and relaxing or resizing it with learned potentials"}, "ground_state": {"method": "r²SCAN+U+rVV10", "program": "dft", "energy_above_hull_meV_per_atom": 2}, "notes_on_the_results": {"notes": ["By their coarse meshes of k-points, the list's energies can be several meV off.", "The magnetic order is undecided, since the lowest states are too close to rank with confidence. One of them has a net moment of 5.0 μB per formula unit, and the values are for another. Spins are opposed in 2/3 of the Mn–Mn pairs at 7.30 Å. The spins form alternating (101) layers, 6.2 Å apart. With its spins parallel, the net moment is 5.00 μB per formula unit, which counts the spin outside the spheres too. The spins lie 7.3 Å or more apart and hardly couple, so they would be paramagnetic at all but the lowest temperatures.", "This is the lowest state found from four collinear starts. The list's distances and energies, per Mn, are from rougher runs with fewer k-points, on the structure relaxed from parallel spins. With the full k-points, and relaxed only where that promised a gain, this state lies 0.4 meV per Mn below parallel spins. Relaxing this order promised next to no gain, so its structure is the one to which the parallel start relaxed. The gap depends on the order: in r²SCAN+U+rVV10 and on the same k-points, another state, with a net moment of 5.0 μB per formula unit, has a gap that is 0.18 eV narrower."]}}